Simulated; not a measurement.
{"formula": "AgNO3", "space_group": "R3c", "property": "point defect", "of": {"defect": "Na on Ag's site"}, "method": {"name": "HSE06 supercell at one k-point, with the atoms held where r²SCAN left them after a search in PBEsol, and corrected for its size", "program": "VASP 6.6.1, with our DFT code for the band gap and the permittivities, and pydefect 0.10.1 for the correction"}, "notes": ["Charges from +2 to −2 were calculated, in a supercell of 60 atoms whose images lie 9.6 Å apart. There, at one mean-value k-point, away from Γ, VASP relaxed 15 defect structures with PBEsol, and then, with r²SCAN, the best at each charge that the defect held. A relaxation stops, often at its first step in the second functional, once it is predicted to gain under 4 meV more in the first or 8 meV in the second, and that gain is counted. One that runs out of steps may have up to 50 meV left. The size correction (after Kumagai and Oba) uses a static permittivity of 7.4 to 7.5 by axis.", "An electron that might trap itself beside it wasn't sought.", "The remaining notes are on the crystal's structure and ground state.", "r²SCAN puts Cu's and Ag's filled d levels too high, so such a compound's gap is typically 0.8 to 1.5 eV too narrow, and can close."], "caution": "Some of these results are doubtful; see the notes after them.", "structure": {"cell": {"a": 5.155, "c": 16.388}, "sites": [["Ag", "6a", 0, 0, 0], ["N", "6a", 0, 0, 0.2246], ["O", "18b", 0.1263, 0.3981, 0.3907]], "relaxed_in": "r²SCAN", "starting_structure": "a calculated one from the Materials Project"}, "values": {"stable_charges": null, "transition_levels": null}, "ground_state": {"method": "r²SCAN", "program": "our DFT code", "energy_above_hull_meV_per_atom": 0, "magnetic_order": "none"}, "notes_on_the_results": {"notes": ["VASP then ran HSE06 on two of the defect's structures and on the perfect cell, with the atoms held. Those are the states that were stable in r²SCAN or might become so, and the hybrid hasn't tested any other charge. The valence-band top is the perfect cell's highest level, moved by r²SCAN's step from its k-point to the true top, and the gap of 3.6 eV is HSE06's by our DFT code.", "Its levels in HSE06 aren't settled, since the study in r²SCAN, with self-interaction taken out, traps a hole on it, and the hybrid binds it less than that study does, and by under 0.6 eV if at all, on a structure from that study.", "Counting from the valence-band top, the study from r²SCAN's energies, in the same gap, has (+1/0) at 0.79 eV. That study's energy at a charge of +1 isn't plain r²SCAN's, whose self-interaction tends to spread a carrier. The trapped hole's energy is taken from its orbital, as calculated in the same structure without that carrier. Not all of that study's levels are settled.", "These further numbers aren't settled. By HSE06's own states, at +1 and 0, (+1/0) lies 0.26 eV above the valence-band top. The energy of so spread a hole depends on the cell. At its one k-point, the perfect crystal's highest filled level lies 0.00 eV below the valence-band top, and the hole gains up to 0.17 eV by exchange with itself.", "Another form of this crystal is 4 meV per atom lower, so this one may be unstable to a distortion that this supercell can't hold."], "on_the_method": {"known_error": "This sort of defect wasn't checked systematically, but donors' levels deeper than 0.1 eV were 0.3 eV from measured ones on average, and anion vacancies' 0.5 eV."}}, "run_times": {"this_property": ["Our DFT code, r²SCAN single point (10 atoms, 108 k-points): 4 s on 4 vCPUs (AMD EPYC).", "Our DFT code, HSE06 single point with band energies (10 atoms, 108 k-points, bands at 1 k-point): 16 s on 16 vCPUs (AMD EPYC).", "Our DFT code, r²SCAN single point with band energies (10 atoms, 196 k-points, bands at 4 k-points): 11 s on 4 vCPUs (Intel Xeon).", "Our DFT code, r²SCAN DFPT Γ-point phonons, permittivity and Born charges with their ground state (10 atoms, 128 k-points, further k-points of its own for the field's response): 27 s on 4 vCPUs (AMD EPYC 9R45).", "pydefect, finite-size charge corrections, 16 runs: 2 to 5 s each on 4 vCPUs, summing to 46 s.", "Its runs, timed or not, include those on the perfect crystal, and the semilocal search for the defect's structures."]}}